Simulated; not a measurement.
{"formula": "PuTe", "space_group": "Fm-3m", "property": "relaxed structure and formation energy", "method": {"name": "r²SCAN+rVV10", "program": "dft", "known_error": "On compounds of Pa to Cm in our tests, with or without rVV10, it missed over 50 measured formation enthalpies by 0.07 to 0.08 eV per atom and 147 volumes by 2.2% on average."}, "notes": ["A learned potential took the relaxation's first steps, and DFT finished it. No distortion of lower symmetry was looked for, except any that an order of spins or orbitals brings, so the crystal may be unstable against one.", "The values with spin–orbit coupling rest on a further run, with no atom moved and the spins started along c. All the others leave it out. With Pa to Cm we haven't tested the coupling's effect on the formation energy against measurement, and it can differ much between functionals and between programs.", "The hull is built from a list of measured and predicted phases of these elements, in the same method. Most of those were relaxed by a learned potential and then loosely by DFT, which in a few left the potential's cell as it was.", "In our tests the cohesive energies of Th to Cm missed by up to 1 eV per atom.", "The density takes Pu's mass number as 244.", "The states at the Fermi level are averaged over about 0.1 eV.", "A partly filled 5f shell has several states in r²SCAN, and a calculation can end in one that is up to 0.1 eV per atom above the lowest, with another gap and another ranking of the magnetic orders. In our tests, r²SCAN's volumes for metals with moments on plutonium ran from 6% too small to 10% too large.", "The moments on plutonium are the spins alone, without the orbital moment, which opposes the spin and is usually as large or larger. The real moments on plutonium, and their order, may be quite different, and in many such metals they vanish. With five 5f electrons plutonium's real moment is about 1 μB at most, and with six it is zero, so a larger spin here doesn't mean a larger real moment.", "Plutonium has no stable isotope, so this crystal is radioactive.", "DFT can miss strong correlation in the 5f bands of plutonium, so the real states at the Fermi level may be quite different.", "r²SCAN+rVV10 can give a metal moments that are too large, or that the real one lacks, and can choose the wrong order."], "caution": "Some of these results are doubtful; see the notes after them.", "structure": {"cell": {"a": 6.293}, "sites": [["Pu", "4a", 0, 0, 0], ["Te", "4b", 0.5, 0.5, 0.5]], "relaxed_in": "r²SCAN+rVV10", "before_relaxation": {"source": "a measured one from the Crystallography Open Database", "space_group": "Fm-3m", "cell": {"a": 6.151}, "sites": [["Pu", "4a", 0, 0, 0], ["Te", "4b", 0.5, 0.5, 0.5]]}}, "values": {"formation_energy_eV_per_atom": -1.446, "energy_above_hull_meV_per_atom": 0, "cohesive_energy_eV_per_atom": 4.55, "band_gap_eV": 0.0, "states_at_fermi_level_per_eV_per_atom": 1.08, "unenhanced_sommerfeld_coefficient_mJ_per_K2_per_mol_of_atoms": 2.54, "density_g_per_cm3": 9.91, "volume_Å3_per_atom": 31.15, "magnetic_order": "antiferromagnetic", "kind_of_order_is_decided_in_this_method": true, "net_moment_μB_per_formula_unit": 0.0, "formation_energy_with_spin_orbit_eV_per_atom": -1.363, "band_gap_with_spin_orbit_eV": 0.0, "states_at_fermi_level_with_spin_orbit_per_eV_per_atom": 1.0, "dimensions_of_bonding": 3, "is_polar": false, "nearest_neighbours_Å": {"Pu–Te": 3.15}, "neighbours": {"Pu": "6 Te at 3.15 Å [PuTe₆ octahedron]", "Te": "6 Pu at 3.15 Å"}, "lowest_mixture_of_other_formulas": [{"formula": "Pu3Te4", "space_group": "I-43d", "share_of_atoms": 0.875, "formation_energy_eV_per_atom": -1.486, "structure_is_by_analogy": true}, {"formula": "Pu", "share_of_atoms": 0.125}], "energy_above_that_mixture_meV_per_atom": -146}, "measured": ["Measured at an unlisted temperature: a = 6.151 Å (Chem. Extended Defects Non-Metal Solids, Proc. Inst. Advan. Study 1969, 124, 1970; COD 1537643). The relaxed volume is 7.1% larger.", "Measurements find no magnetic order (quoted by Suzuki and Oppeneer, arXiv:0909.2163, 2009).", "Measured: density 10.33 g/cm³ (NaCl type, X-ray density).", "Measured: density 10.33 g/cm³ (NaCl type, from X-ray cell).", "Measured: volume 29.09 Å³/atom (diffraction).", "Measured: volume 29.55 Å³/atom (diffraction)."], "notes_on_the_results": {"notes": ["Its volume ends 7% larger than in the measured structure from which it began, which is beyond the usual error.", "Through its 6 Te, Pu shares edges with 12 Pu, and corners with 6 Pu (Pu–Te–Pu 180°).", "The formation energy is relative to distorted δ-Pu (not its usual form, antiferromagnetic in r²SCAN+rVV10, unlike the real metal) and trigonal Te.", "Another structure of this formula, one from the Materials Project in space group Pm-3m, lies 29 meV per atom above the crystal.", "The relaxed crystal is itself among the listed phases, one from the Materials Project, and the Materials Project or the COD lists a sample in its space group.", "A distortion to a lower symmetry strains the crystal by up to 2.8%, which is averaged out in the structure that is given."]}, "run_times": {"relaxation_and_ground_state": ["r²SCAN+rVV10 single point, 19 runs (spin-polarised): from 7 s (2 atoms, 7×7×7 k-mesh, light settings) to 53 s (2 atoms, 1,452 k-points, light settings) on 4 vCPUs (AMD EPYC), summing to 8.1 min.", "r²SCAN+rVV10 single point, 4 runs (spin-polarised, light settings): from 17 s (8 atoms, 432 k-points) to 30 s (4 atoms, 702 k-points) on 16 vCPUs (AMD EPYC), summing to 98 s.", "r²SCAN+rVV10 relaxation (2 atoms, 12×12×12 k-mesh, spin-polarised, 5 steps): 41 s on 4 vCPUs (AMD EPYC).", "r²SCAN+rVV10 relaxation, 10 runs (spin-polarised): from 27 s (2 atoms, 15×15×15 k-mesh, 4 steps) to 3.9 min (4 atoms, 1,680 k-points, 7 steps) on 16 vCPUs (AMD EPYC), summing to 14 min.", "r²SCAN+rVV10 single point with band energies (4 atoms, 1,800 k-points, bands at 481 k-points, spin-polarised): 63 s on 16 vCPUs (AMD EPYC).", "r²SCAN+rVV10 single point with density of states (4 atoms, 1,183 k-points, spin-polarised): 51 s on 16 vCPUs (AMD EPYC).", "r²SCAN+rVV10+SOC single point with density of states (4 atoms, 1,183 k-points): 8.5 min on 16 vCPUs (AMD EPYC).", "Together these used 7.5 vCPU-hours."]}}